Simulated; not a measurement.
{"formula": "Ba3Bi2MgO9", "space_group": "P-3m1", "property": "vacancy", "of": {"defect": "Bi vacancy", "charge": 0}, "method": {"name": "r²SCAN supercell, relaxed in a fixed cell", "program": "dft", "known_error": "In 25 pure metals the vacancy's energy was 0.3 eV from the measured one on average and up to 1.1 eV off; no alloy or metallic compound was checked, and of magnetic compounds only two oxides, whose O vacancies were 0.3 and 0.9 eV too high."}, "notes": ["The values leave out spin–orbit coupling."], "caution": "The crystal's structure or ground state is in some doubt; see the notes after the results.", "structure": {"cell": {"a": 5.932, "c": 7.28}, "sites": [["Ba", "1a", 0, 0, 0], ["Ba", "2d", "1/3", "2/3", 0.3409], ["Bi", "2d", "1/3", "2/3", 0.8212], ["Mg", "1b", 0, 0, 0.5], ["O", "3e", 0.5, 0, 0], ["O", "6i", 0.1659, 0.8341, 0.6682]], "relaxed_in": "r²SCAN", "starting_structure": "a calculated one from the Alexandria database"}, "values": {"formation_energy_with_its_atom_put_in_its_element_eV": null, "element_as": null, "change_of_net_moment_muB": null}, "ground_state": {"method": "r²SCAN", "program": "dft", "energy_above_hull_meV_per_atom": 0, "magnetic_order": "none"}, "notes_on_the_results": {"notes": ["Its energy isn't settled. One Ba lies 6.9 Å away, about as far as the supercell reaches, yet its bond to one O, which is 4.8 Å from the defect, goes from 2.97 to 3.28 Å. So the distortion may be that of the defect and its copies together, and a lone one's may differ. It seems to shift the Fermi level of so small a supercell, which can make its energy far too high. In a supercell of 60 atoms that repeats every 9.4 Å, the calculation gave 7.13 eV for the vacancy, against rhombohedral Bi (space group R-3m). A lone vacancy's energy in this crystal may be very different, so nothing here counts as a value. A learned potential (PET-OMat) gave DFT its first guess.", "The remaining notes are on the crystal's structure and ground state.", "The ground state's bands, in r²SCAN, touch or overlap only slightly, and that functional can close a real gap."]}, "run_times": {"this_property": ["The learned potential PET-OMat, relaxations of a supercell with a vacancy (59 atoms, 1 defect position): 79 s on 16 vCPUs (AMD EPYC).", "r²SCAN relaxation in a fixed cell, 3 runs (24 k-points): from 43 s (60 atoms, 6 steps) to 57 s (59 atoms, 6 steps) on 16 vCPUs (AMD EPYC), summing to 2.4 min.", "r²SCAN single point, 3 runs: from 24 s (59 atoms, 24 k-points) to 1.7 min (59 atoms, 150 k-points) on 16 vCPUs (AMD EPYC), summing to 3.0 min.", "r²SCAN single point (15 atoms, 96 k-points): 25 s on 4 vCPUs (AMD EPYC).", "Together these used 1.8 vCPU-hours.", "Its runs, timed or not, include those on the perfect crystal, but not any shared ones behind its element's energy."]}}